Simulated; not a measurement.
{"material": "amorphous Ga₆₀Zn₄₀ oxide", "family": "amorphous oxide semiconductors", "design": {"base": "Zn", "second": "Ga", "second_percent": 60, "third": null, "third_percent": 0, "fourth": null, "fourth_percent": 0}, "nominal_atomic_percent": {"Ga": 26.09, "O": 56.52, "Zn": 17.39}, "method": "One cell of this glass, which learned potentials quenched from the melt and DFT then relaxed. One cell's values scatter about the glass's. Springs kept the hot anions from pairing. So fast a quench leaves more disorder than a real glass has, and the composition may really crystallise or unmix. VASP then calculated the cells in r²SCAN+rVV10 at one k-point, without spin. A cell counts as relaxed if no force is over 0.15 eV/Å. A learned potential proposes how the ions follow a strain or a field, and directions in which it slides are pinned. That can leave one cell's modulus a fifth too high. The moduli are Voigt's averages, an upper bound. Neighbours are counted within 1.32 times the cation's usual distance to its three nearest anions, and their means are over the cations. The mean bond length averages each kind of bond's median. The formation energy is from the elements' crystals and molecules, whose runs had their own cutoff and k-meshes, with no correction. The electrons' responses are plain r²SCAN's. ε∞ is from our DFT code, by perturbation theory on a 3×3×3 mesh, with the cells as VASP had relaxed them. The ions' part of κ is VASP's, with Born charges from a finite field at one k-point. The spectrum is VASP's, of independent electrons on a 3×3×3 mesh, with the empty bands raised by HSE06's shift. Tauc's line is fitted where α is 30,000 to 200,000 per cm, and no gap is given where it ends well below the cells' lowest transitions. The index is at 633 nm, from our DFT code's ε∞, with that spectrum's dispersion.", "check_against_measurements": {"summary": "Against measurements on dense films and bulk glasses of oxides and oxynitrides, this method's mean error, and its root-mean-square error in a change, were: density 1% low and 5% (45 cases); Young's modulus 18% low and 21% (29 cases); index 1% high and 3% (34 cases); dielectric constant κ 3% low and 37% (76 cases); Tauc gap 13% low and 23% (31 cases, and 1 with no value). Over amorphous materials of all sorts, they were 1% high and 2% for 50 bond lengths, and 1% high and 13% for 53 coordination numbers. No formation energy or thermal conductivity was compared. Those cases had ε∞ from VASP's finite field at one k-point, so the index and κ with our DFT code's ε∞ haven't been compared with measurements.", "properties": {"density": {"bar": "met", "least_change_taken_as_resolved": "12%"}, "Young's modulus": {"bar": "missed, with an error in a change of 21% (23% among films), against a bar of 11% and 64% for predicting no change", "least_change_taken_as_resolved": "26%"}, "refractive index": {"bar": "missed, with an error in a change of 4.1% among films, against a bar of 3.5% and 19% for predicting no change", "least_change_taken_as_resolved": "7%"}, "dielectric constant κ": {"bar": "missed, with an error in a change of 37% (45% among films), against a bar of 15% and 90% for predicting no change", "least_change_taken_as_resolved": "57%"}, "mean bond length": {"bar": "missed, with an error in a change of 2.7% among films, against a bar of 2% and 22% for predicting no change", "least_change_taken_as_resolved": "4%"}, "mean coordination number": {"bar": "missed, with an error in a change of 13% (15% among films), against a bar of 10% and 69% for predicting no change", "least_change_taken_as_resolved": "17%"}}}, "atoms_in_the_cell": {"Ga": 26, "O": 56, "Zn": 17}, "density_g_per_cm3": 5.131, "youngs_modulus_gpa": 100.509, "mean_coordination": 4.209, "mean_bond_length_angstrom": 1.906, "formation_energy_ev_per_atom": -1.852, "static_dielectric_constant": 10.958, "refractive_index": 1.941, "bulk_modulus_gpa": 88.794, "shear_modulus_gpa": 38.323, "electronic_dielectric_constant": 3.633, "hse06_gap_between_levels_at_gamma_ev": 3.01, "failures": [], "structure_from_the_learned_potential": {"cubic_cell_side_angstrom": 10.77, "positions_angstrom": {"Ga": [[10.671, 0.33, 4.63], [2.571, 9.815, 3.248], [7.586, 4.18, 9.81], [2.051, 2.496, 9.734], [9.603, 8.322, 8.113], [3.387, 6.239, 0.496], [6.322, 5.552, 1.524], [4.411, 0.436, 9.022], [0.715, 4.431, 1.019], [3.975, 4.026, 2.244], [6.88, 2.331, 1.866], [0.38, 7.551, 0.23], [7.863, 9.611, 5.742], [9.621, 1.866, 0.012], [6.517, 7.537, 3.869], [8.114, 7.683, 0.251], [4.138, 1.077, 1.291], [5.283, 8.002, 9.363], [4.494, 4.79, 8.672], [5.56, 10.574, 3.937], [6.109, 2.431, 7.316], [10.257, 9.797, 1.691], [1.968, 1.337, 6.864], [1.358, 8.914, 6.483], [8.483, 4.093, 6.685], [10.732, 6.206, 5.996]], "O": [[3.869, 4.453, 4.009], [1.13, 10.714, 5.963], [8.85, 0.047, 4.777], [9.41, 0.712, 9.429], [2.166, 2.832, 5.819], [9.55, 7.769, 9.892], [8.078, 2.89, 0.296], [7.785, 7.902, 5.146], [8.901, 4.183, 8.523], [8.086, 3.103, 3.155], [7.457, 5.797, 0.062], [5.958, 0.894, 0.923], [9.691, 0.888, 1.576], [2.56, 8.022, 3.438], [7.862, 2.319, 6.606], [6.32, 1.37, 3.468], [5.902, 7.716, 7.699], [0.158, 8.001, 5.442], [0.14, 5.7, 10.638], [7.0, 5.048, 6.245], [4.129, 9.467, 9.552], [9.285, 6.703, 7.345], [0.698, 10.221, 3.193], [5.118, 6.787, 4.789], [1.305, 5.712, 4.603], [3.464, 1.404, 10.332], [0.655, 9.653, 0.155], [10.569, 4.248, 2.568], [3.622, 0.708, 7.39], [2.229, 7.524, 0.102], [4.607, 6.158, 1.87], [6.094, 0.977, 8.486], [6.044, 3.775, 8.773], [3.385, 10.225, 1.65], [4.068, 5.338, 6.968], [1.19, 1.43, 8.514], [5.108, 2.764, 5.88], [3.122, 8.596, 6.552], [7.399, 6.201, 2.865], [4.527, 6.27, 9.791], [8.492, 9.168, 1.331], [10.638, 2.133, 4.46], [3.512, 2.249, 2.529], [0.879, 5.513, 7.429], [5.71, 3.785, 1.488], [9.638, 4.748, 5.345], [6.464, 8.41, 10.681], [3.727, 0.05, 4.373], [8.39, 9.561, 7.516], [6.124, 10.282, 5.689], [2.921, 3.831, 8.873], [10.593, 7.829, 1.966], [6.016, 9.09, 2.97], [0.544, 2.82, 0.045], [0.538, 8.983, 8.133], [2.596, 4.629, 1.068]], "Zn": [[4.396, 7.21, 6.567], [7.793, 1.8, 4.702], [0.724, 7.394, 3.579], [4.268, 10.076, 6.246], [7.868, 0.365, 8.49], [8.786, 4.923, 3.507], [3.728, 2.33, 4.575], [9.892, 2.379, 2.732], [6.69, 9.893, 1.267], [3.359, 6.374, 3.943], [0.754, 3.851, 4.526], [5.292, 4.702, 5.419], [0.337, 10.583, 9.22], [2.647, 9.397, 0.093], [10.354, 5.446, 8.82], [2.335, 4.419, 6.957], [7.37, 6.843, 6.776]]}}, "structure_relaxed_by_dft": {"cubic_cell_side_angstrom": 10.733, "positions_angstrom": {"Ga": [[10.621, 0.338, 4.639], [2.54, 9.785, 3.254], [7.57, 4.153, 9.77], [2.03, 2.499, 9.72], [9.553, 8.319, 8.098], [3.358, 6.234, 0.496], [6.284, 5.527, 1.475], [4.465, 0.461, 9.029], [0.676, 4.431, 1.034], [3.941, 4.02, 2.239], [6.848, 2.31, 1.831], [0.374, 7.566, 0.208], [7.851, 9.546, 5.678], [9.584, 1.843, 0.019], [6.493, 7.493, 3.814], [8.091, 7.65, 0.314], [4.116, 1.076, 1.295], [5.288, 7.983, 9.332], [4.479, 4.786, 8.659], [5.492, 10.491, 3.9], [6.042, 2.434, 7.295], [10.196, 9.775, 1.712], [1.982, 1.336, 6.848], [1.363, 8.87, 6.482], [8.494, 4.012, 6.675], [10.684, 6.19, 5.987]], "O": [[3.828, 4.429, 4.012], [1.12, 10.672, 5.972], [8.797, 0.072, 4.73], [9.373, 0.693, 9.401], [2.197, 2.83, 5.803], [9.496, 7.796, 9.88], [8.052, 2.885, 0.318], [7.78, 7.826, 5.094], [8.917, 4.108, 8.507], [8.002, 3.091, 3.19], [7.443, 5.772, 0.031], [5.921, 0.896, 0.836], [9.613, 0.894, 1.602], [2.535, 7.99, 3.442], [7.862, 2.211, 6.654], [6.254, 1.311, 3.379], [5.919, 7.692, 7.663], [0.127, 7.991, 5.432], [0.107, 5.702, 10.613], [6.994, 4.955, 6.242], [4.131, 9.445, 9.5], [9.249, 6.673, 7.35], [0.679, 10.189, 3.196], [5.117, 6.732, 4.772], [1.309, 5.715, 4.598], [3.429, 1.391, 10.308], [0.653, 9.652, 0.181], [10.506, 4.247, 2.595], [3.661, 0.768, 7.385], [2.221, 7.519, 0.051], [4.579, 6.136, 1.877], [6.127, 0.98, 8.446], [6.021, 3.755, 8.751], [3.392, 10.173, 1.665], [4.09, 5.291, 6.932], [1.167, 1.448, 8.481], [5.225, 2.705, 5.728], [3.136, 8.564, 6.536], [7.389, 6.172, 2.807], [4.539, 6.257, 9.775], [8.434, 9.141, 1.4], [10.656, 2.136, 4.457], [3.456, 2.242, 2.522], [0.898, 5.524, 7.42], [5.666, 3.761, 1.461], [9.617, 4.713, 5.338], [6.431, 8.354, 10.686], [3.683, 0.057, 4.395], [8.41, 9.583, 7.435], [6.113, 10.237, 5.644], [2.902, 3.841, 8.865], [10.54, 7.795, 1.956], [5.948, 9.022, 2.919], [0.526, 2.809, 0.074], [0.563, 8.918, 8.146], [2.556, 4.627, 1.071]], "Zn": [[4.399, 7.172, 6.551], [7.62, 1.781, 4.703], [0.69, 7.384, 3.569], [4.286, 10.055, 6.279], [7.995, 0.598, 8.165], [8.744, 4.905, 3.509], [3.718, 2.291, 4.547], [9.813, 2.374, 2.774], [6.646, 9.88, 1.228], [3.322, 6.35, 3.97], [0.796, 3.844, 4.508], [5.3, 4.682, 5.347], [0.344, 10.549, 9.187], [2.649, 9.393, 0.079], [10.325, 5.441, 8.799], [2.333, 4.414, 6.939], [7.352, 6.771, 6.731]]}}, "run_times": ["r²SCAN response to a field in our DFT code, 4 runs (99 to 101 atoms): 26 to 31 s each on one H100."]}